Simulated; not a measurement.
{"formula": "FePd9Au2", "space_group": "P4/mmm", "property": "magnetocrystalline anisotropy and orbital moments", "method": {"name": "r²SCAN with spin–orbit coupling, in the projected form, by second variation, summed by tetrahedra", "program": "dft", "known_error": "On 20 ferromagnetic metals in our tests, given their measured structures and orders, it had the measured easy direction for 16 and the anisotropy constant within a factor of two for 10, but another order can reverse its sign. r²SCAN has no unique form for spins that can tilt. On 60 random magnets with small cells, in the DFT code but with smearing, older PAW data and coarser k-meshes, the spin–orbit part in its multicollinear form, which we trust less, differed from the projected form's by a median of 21%, and had the other sign for 6. In the projected form, second variation came within 10% of self-consistent runs for 56 of the 58 of those that had both."}, "notes": ["These values belong to the calculated collinear order, which may well not be the real one, and another order would have others.", "With so heavy an element, second variation can be a third off a self-consistent result.", "The anisotropy is for 0 K, and includes the dipolar energy. We haven't tested the orbital moments against measurements.", "An element's sites are numbered as they come in the structure.", "The remaining notes are on the crystal's structure and ground state.", "r²SCAN puts the magnetic metals Cr, Fe and Co too low in energy beside many of their compounds, so one that has been made can seem unstable, most of all where that element is among its competing phases.", "r²SCAN can give a metal moments that are too large, or that the real one lacks, and can choose the wrong order."], "caution": "The crystal's structure or ground state is in some doubt; see the notes after the results.", "values": {"anisotropy_constant_MJ_per_m3": -0.84, "anisotropy_energy_meV_per_magnetic_atom": -0.96, "easy_plane_at_right_angles_to": "c", "direction_is_clear_of_the_k_point_error": true, "orbital_moments_μB": {"spins along c": {"Fe": 0.06, "Pd1": 0.032, "Pd3": 0.02, "Pd4": 0.032}, "spins along a": {"Fe": 0.063, "Pd1": 0.033, "Pd3": 0.027, "Pd4": 0.033}}}, "structure": {"cell": {"a": 3.936, "c": 11.741}, "sites": [["Fe", "1a", 0, 0, 0], ["Pd", "1c", 0.5, 0.5, 0], ["Pd", "2e", 0, 0.5, 0.5], ["Pd", "2h", 0.5, 0.5, 0.3276], ["Pd", "4i", 0, 0.5, 0.1566], ["Au", "2g", 0, 0, 0.3298]], "relaxed_in": "r²SCAN", "starting_structure": "a calculated one from the Alexandria database"}, "ground_state": {"method": "r²SCAN", "program": "dft", "energy_above_hull_meV_per_atom": 9, "magnetic_order": "antiferromagnetic", "kind_of_order_is_decided_in_this_method": false}, "notes_on_the_results": {"notes": ["In the calculated order, spins are parallel out to 11.13 Å, and opposed in all of the Fe–Fe pairs at 11.74 Å and in none at 11.81 Å. The real crystal's pattern can be another.", "Spin–orbit coupling is added to the collinear state by second variation. In r²SCAN the spin moments within atomic spheres are Fe ±3.61, Pd1 ±0.36, Pd3 ±0.18, Pd4 ±0.32 μB. The magnetic atoms are taken to be those of Fe.", "The spins lie in the plane at right angles to c. Along c they cost 0.96 meV per magnetic atom more, so K = −0.84 MJ/m³, to within about 0.06 from the k-points and how they are summed.", "In meV per magnetic atom, the energy along a less that along c is made of −0.69 from spin–orbit coupling in second variation with smearing, −0.14 from removing the smearing and −0.12 from the dipolar fields between the atoms (without a sample's shape). Half the change in each element's spin–orbit energy is Fe −0.11, Pd −0.34, Au −0.13. That splits what two elements cause together equally between them, and would add up to the first part if second order were exact.", "Orbital moments are means over a site's atoms, projected on orthogonalised (Löwdin) atomic orbitals, in second variation, and positive where parallel to the atom's spin.", "The dipolar part is summed over the spin density of the run without spin–orbit coupling. It leaves out each atom's field on itself, taking an atom to be all the points that lie nearest to it.", "In its projected form, r²SCAN sees the spin density only along the direction that is being tested, so a tilt of the spins away from that direction has no exchange field.", "The finest k-mesh has 2,646 points. The directions' energies are summed on it by tetrahedra, which have no smearing but converge more slowly with the k-mesh. The density, the spin and orbital moments and the elements' shares have a Gaussian smearing of 0.1 eV. The PAW data and the cutoff, of 561 eV, are the defaults of the DFT code.", "The remaining notes are on the crystal's structure and ground state.", "The magnetic order is undecided, since the lowest states are too close to rank with confidence."]}, "run_times": {"this_property": ["r²SCAN single point (24 atoms, 98 k-points, spin-polarised): 36 s on 8 vCPUs (Intel Xeon).", "NumPy and SciPy, dipolar sum over the spin density: 14 s on 8 vCPUs (Intel Xeon).", "r²SCAN single point with force-theorem magnetic anisotropy, continued from the converged state, 3 runs (24 atoms, 98 k-points, spin-polarised): from 2.1 min to 12 min (2,646-point k-mesh for the non-self-consistent bands) on 8 vCPUs (Intel Xeon), summing to 20 min.", "Together these used 2.7 vCPU-hours."]}}